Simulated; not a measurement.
{"title": "Diffusion of Sb through Ti₅Si₃, by Ti vacancies", "series": ["Guests in Ti₅Si₃, on the Ti site", "Sb in silicides, on a metal's site"], "method": "Plane-wave PAW DFT in our DFT code, in a neutral periodic cell of the ideal crystal, of fixed size, at 0 K, with no zero-point energy or spin–orbit coupling. The learned potential PET-OMat-S 1.0 proposed starting structures, and gives none of the values. r²SCAN relaxed them with quicker settings: a 2×2×2 k-mesh, a smearing of 0.2 eV, coarser grids, larger cores for a host's late metals, and plane waves that fade out around 390 eV. r²SCAN's energies are single points at those structures, on a 5×5×5 mesh (interpolated from a coarser one) with that cutoff at 390 eV and a search for lower electronic and magnetic states, and are extrapolated from a smearing of 0.1 eV to none. PBEsol, RPBE and optB86b-vdW gave single points on the coarse mesh, with spin only where r²SCAN has moments and with those structures stretched to each one's own lattice, and take r²SCAN's correction for the mesh.", "search": "The potential found 30 forms and tried 119 paths between them. r²SCAN then made 18 relaxations, screened the saddles that could matter by single points, and made 12 climbing-image elastic bands, from bent starts. No saddle's vibrations were calculated. The search allows one vacancy, within 5.7 Å of the guest, and at most one host atom on a wrong site, so it leaves out clusters of vacancies. This is diffusion through the perfect lattice, while in a real film grain boundaries are often much faster.", "definitions": "The migration barrier is the highest saddle of the lowest path found on which the guest can travel without end, over the defect's lowest form. The pair has to travel as a whole, so the vacancy must also get round the guest, or leave it and come back. A binding energy is positive where the two attract. The activation energies are the highest saddle over the lone guest on its site, with and without the cost of making the vacancy, and hold at low temperature while few guests are paired. But where a vacancy costs less than the binding energy, most guests on these sites are paired in equilibrium, so the one with equilibrium vacancies counts from the pair, and equals the migration barrier. Clusters aren't allowed for. A guest that prefers another sort of site has to pay that difference too. A removed host atom goes to a reservoir at either of two limits. Each is where the host meets that pure element (hexagonal close-packed Ti; diamond-cubic Si) or, if that comes first, where the other element's vacancies cost nothing. Each method has its own limits, which are named as in r²SCAN. These are outer bounds, which ignore antisites, the host's other compounds and any that the guest would form. A relaxation volume is by how much the defect would swell the crystal at a fixed shape (which the bulk modulus also assumes), and directions are on the conventional cell's three axes.", "known_errors": "Against measurements, the main method's activation energies with equilibrium vacancies, taken at a pure element's chemical potential or midway between the two and not at these records' narrower limits, were 51% off on average (2.25 eV, and at worst 101% too high, for Mo in MoSi₂) for 10 cases in TiC, ZrC, NbC, NiAl, MoSi₂, TiSi₂, CoSi₂ and TiN, and 9 were too high. That misses our mark for the values. The other functionals erred alike. The cell's size and the search's limits explain a part. The rest, which wasn't tested, is probably that real samples are off stoichiometry, and diffuse by clusters of defects or along boundaries. So diffusion in a real film may be many decades faster. The barrier wasn't checked apart from the other terms. In tests, a final mesh 1.6 times as dense moved 9 barriers by 0.01 eV on average (0.4% of their size, and 0.03 eV at most), and 21 vacancies' formation energies by 0.03 eV on average (1.4% of their size, and 0.13 eV at most). Cells of twice the size moved 14 barriers by 0.09 eV on average (3.0% of their size, and 0.39 eV at most), and 12 vacancies' formation energies by 0.07 eV on average (2.3% of their size, and 0.29 eV at most). VASP in our DFT code's place moved 7 barriers by 0.01 eV on average (0.3% of their size, and 0.02 eV at most), and 4 vacancies' formation energies by 0.01 eV on average (0.3% of their size, and 0.02 eV at most). The search can miss a lower path or form. Of 53 routes that a test searched again, twice as hard and with other potentials, 4 ended with a saddle or a resting form over 0.1 eV lower, and 2 with one that much higher, by up to 23% of the barrier. Binding energies are less sure in proportion. The denser mesh moved 7 of them by 0.03 eV on average (9% of their size, and 0.06 eV at most), and the larger cells moved 10 by 0.04 eV (10%, and 0.14 eV at most).", "doubts": ["Some of these results are doubtful; see the notes after them."], "host": {"name": "Ti₅Si₃", "structure": "Mn₅Si₃ type", "space_group": "P6_3/mcm (193)", "r²SCAN lattice constants, Å": [7.444, 7.444, 5.113], "r²SCAN bulk modulus, GPa": 148, "supercell": "144 sites, at least 12.89 Å from their images", "formation energy, eV per atom": {"r²SCAN": -0.81, "PBEsol": -0.84, "RPBE": -0.75, "optB86b-vdW": -0.78}, "r²SCAN chemical potentials, in eV from the pure elements'": {"Ti-rich": {"Ti": 0.0, "Si": -2.17}, "Si-rich": {"Ti": -1.3, "Si": 0.0}}}, "values": {"migration barrier, eV": {"r²SCAN": 2.39, "PBEsol": 2.47, "RPBE": 2.16, "optB86b-vdW": 2.31}, "vacancy's formation energy, eV": {"against pure Ti": {"r²SCAN": 2.87, "PBEsol": 3.0, "RPBE": 2.67, "optB86b-vdW": 2.82}, "Ti-rich": {"r²SCAN": 2.87, "PBEsol": 3.0, "RPBE": 2.67, "optB86b-vdW": 2.82}, "Si-rich": {"r²SCAN": 1.56, "PBEsol": 1.66, "RPBE": 1.47, "optB86b-vdW": 1.58}}, "activation energy with equilibrium vacancies, eV": {"Ti-rich": {"r²SCAN": 4.82, "PBEsol": 4.99, "RPBE": 4.43, "optB86b-vdW": 4.73}, "Si-rich": {"r²SCAN": 3.51, "PBEsol": 3.65, "RPBE": 3.23, "optB86b-vdW": 3.49}}, "binding energy of the lowest pair, eV": {"r²SCAN": 0.43, "PBEsol": 0.48, "RPBE": 0.4, "optB86b-vdW": 0.41}, "activation energy at a fixed concentration of vacancies, eV": {"r²SCAN": 1.95, "PBEsol": 1.99, "RPBE": 1.76, "optB86b-vdW": 1.9}, "the path's highest hop that moves the guest": {"note": "Only converged hops that the travel needs count here, and not any that merely lead to its start, so the printed path can have a higher one.", "in which": "the guest moves 1.5 Å", "its top over the lowest pair, eV": {"r²SCAN": 0.64, "PBEsol": 0.75, "RPBE": 0.56, "optB86b-vdW": 0.6}}, "directions": "That barrier is for travel along [0 0 1] or any equivalent. A vacancy that goes further than 5.7 Å from the guest wasn't tried, and might open more directions at that barrier.", "migration barrier in all three dimensions (an upper bound), eV": {"r²SCAN": 3.2, "PBEsol": 3.19, "RPBE": 2.95, "optB86b-vdW": 3.11}, "agreement": "r²SCAN, PBEsol, RPBE and optB86b-vdW put the migration barrier from 2.16 to 2.47 eV, a spread of 13% of r²SCAN's value."}, "rates": {"about": "Each is log₁₀ of a rate in s⁻¹, as ν exp(−E/kT) with that functional's energy. ν is 5 THz, the frequency in a sine-shaped well of the limiting hop's r²SCAN height, length and mass. That leaves out the entropy and the number of equivalent hops, which can add two or more decades, and an error of 0.1 eV is 0.75 decades at 400 °C.", "one pair's passages over the highest saddle": {"100 °C": {"r²SCAN": -19.5, "PBEsol": -20.7, "RPBE": -16.5, "optB86b-vdW": -18.5}, "400 °C": {"r²SCAN": -5.2, "PBEsol": -5.8, "RPBE": -3.5, "optB86b-vdW": -4.6}, "800 °C": {"r²SCAN": 1.5, "PBEsol": 1.1, "RPBE": 2.5, "optB86b-vdW": 1.8}}}, "the lowest form, in r²SCAN": {"form": "The guest is on a site of Si, 0.2 Å from its centre. Empty or shared site: Ti (2.4 Å from the guest). An atom of Si (2.8 Å from the guest) stands on a site of Ti.", "guest's nearest atoms' distances, Å": {"Ti": [2.66, 2.76, 2.76, 2.77, 2.78, 2.83, 2.94], "Si": [2.79, 2.95, 3.1]}, "guest's moment, μB": 0.0, "relaxation volume, Å³": -1.4, "atoms around the guest (x y z from it, Å)": "Ti -0.22 2.65 -0.07; Ti 1.66 -1.83 1.23; Ti 2.61 0.90 -0.07; Ti 1.62 -1.79 -1.36; Ti -1.21 -2.50 -0.07; Si -2.47 0.39 -1.24; Ti 0.73 0.92 2.58; Ti 0.75 0.91 -2.70; Si -0.63 -1.43 2.51; Si -0.60 -1.43 -2.68"}, "the highest saddle, in r²SCAN": {"on a hop in which": "an atom of Ti moves 3.04 Å", "that atom's nearest atoms' distances, Å": {"Si": [2.42, 2.43, 2.52], "Sb": [2.71], "Ti": [2.75]}, "guest's nearest atoms' distances, Å": {"Si": [2.64, 2.83, 2.97, 3.23], "Ti": [2.71, 2.86, 2.88, 2.91, 3.04, 3.2, 3.26, 3.27]}, "guest's moment, μB": 0.0, "relaxation volume, Å³": 8.7, "atoms around the guest (x y z from it, Å)": "Si -2.21 -1.39 0.33; Ti 1.96 0.16 1.87; Si 2.44 1.42 -0.16; Ti -1.58 -0.40 -2.35; Ti -2.59 1.23 0.27; Ti 0.34 2.88 0.23; Si 0.88 -1.32 -2.51; Ti 1.24 1.28 -2.47; Ti -0.55 -3.00 -0.99; Si 1.70 -2.72 0.39; Ti -1.51 -0.38 2.86; Ti 3.01 -0.92 -0.90; Ti -0.57 -3.02 1.60"}, "path": {"about": "Energies here are r²SCAN's with the quicker settings, over form A, which is the lowest with the final ones. These hops can be repeated without end, and each round advances the guest by 2.56 Å along [0 0 1] on average.", "forms": {"A": {"energy, eV": 0.0, "form": "The guest is on a site of Si, 0.2 Å from its centre. Empty or shared site: Ti (2.4 Å from the guest). An atom of Si (2.8 Å from the guest) stands on a site of Ti."}, "B": {"energy, eV": 0.06, "form": "The guest is on a site of Si, 0.33 Å from its centre. Empty or shared site: Ti (2.2 Å from the guest). An atom of Si (2.9 Å from the guest) stands on a site of Ti."}, "C": {"energy, eV": 0.88, "form": "The guest is on a site of Ti, 0.41 Å from its centre. Empty or shared site: Si (2.3 Å from the guest). An atom of Si (3.5 Å from the guest) stands on a site of Ti."}, "D": {"energy, eV": 0.07, "form": "The guest is on a site of Ti, 0.23 Å from its centre. Empty site: Ti (3.2 Å from the guest)."}, "E": {"energy, eV": 0.61, "form": "The guest is on a site of Ti, 0.32 Å from its centre. Empty site: Ti (3.0 Å from the guest)."}, "F": {"energy, eV": 0.45, "form": "The guest lies off the sites, 1.76 Å from the nearest. Empty sites: Ti (1.8 Å from the guest), Ti (1.8 Å from the guest)."}}, "hops": [{"from": "B", "to": "C", "in which": "the guest moves 2.02 Å", "top, eV": 0.91}, {"from": "C", "to": "D", "in which": "an atom of Si moves 2.65 Å", "top, eV": 1.25}, {"from": "D", "to": "E", "in which": "an atom of Ti moves 3.04 Å", "top, eV": 2.39}, {"from": "E", "to": "F", "in which": "the guest moves 1.5 Å", "top, eV": 0.67}, {"from": "F", "to": "E", "in which": "the guest moves 1.5 Å", "top, eV": 0.67}, {"from": "E", "to": "D", "in which": "an atom of Ti moves 3.04 Å", "top, eV": 2.39}, {"from": "D", "to": "D", "in which": "an atom of Ti moves 2.25 Å", "top, eV": 1.41}, {"from": "D", "to": "C", "in which": "an atom of Si moves 2.65 Å", "top, eV": 1.25}, {"from": "C", "to": "B", "in which": "the guest moves 2.02 Å", "top, eV": 0.91}]}, "notes_on_the_results": {"doubts": ["A host atom's hop limits the path, and atoms can take wrong sites well under its top. Cycles with two host atoms on wrong sites weren't tried, so the barrier is an upper bound.", "The host's atoms are arranged otherwise in the lowest pair than round the lone vacancy. The other methods take r²SCAN's choice for each, which may itself make their binding energies differ."]}, "run_times": ["r²SCAN relaxation of the perfect supercell, in our DFT code (144 atoms): 132 s on 16 vCPUs (AMD EPYC).", "r²SCAN single points at the full cutoff, on the fine mesh with a search for lower electronic states, and on the coarse mesh, in our DFT code, 2 runs (143 to 144 atoms): 1,320 to 3,251 s each on 32 vCPUs (AMD EPYC).", "single points in PBEsol, RPBE, optB86b-vdW, in our DFT code, 2 runs (143 to 144 atoms): 230 to 1,981 s each on 8 vCPUs (AMD EPYC).", "relaxations of a reference crystal or molecule in each functional, in our DFT code, 8 runs (2 to 16 atoms): 5 to 56 s each on 8 vCPUs (AMD EPYC).", "a search for forms and paths with the learned potential PET-OMat-S 1.0, which only proposes structures (143 atoms): 926 s on 8 vCPUs (AMD EPYC).", "a stretch of the search for the lowest path, which is many r²SCAN relaxations and elastic bands, in our DFT code (143 atoms): 348 s on one H100.", "r²SCAN single points at the full cutoff, on the fine mesh with a search for lower electronic states, and on the coarse mesh, in our DFT code, 7 runs (143 to 144 atoms): 79 to 126 s each on one H100.", "single points in PBEsol, RPBE, optB86b-vdW, in our DFT code, 2 runs (143 to 144 atoms): 11 to 108 s each on one H100.", "a search for single sites' forms with the learned potential PET-OMat-S 1.0, which only proposes structures, 2 runs (143 to 144 atoms): 141 to 348 s each on 4 vCPUs (AMD EPYC).", "r²SCAN relaxations of one site, in our DFT code, 2 runs (143 to 144 atoms): 291 to 1,267 s each on 8 vCPUs (AMD EPYC)."]}